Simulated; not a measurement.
{"formula": "Ti2CoP", "space_group": "P2_1/m", "property": "Bader charges", "method": {"name": "r²SCAN, with Bader's analysis of the density", "program": "our DFT code", "known_error": "In our tests on over 100 crystals, our DFT code's and VASP's mean charges of an element differed by 0.01 e in the median, and by about 0.3 e at most, in perchlorates, where our DFT code's match a calculation with all the electrons."}, "notes": ["A Bader charge is not an oxidation state: in a salt it's usually smaller, and in an alloy it also counts how the atoms share the space.", "Our own script averages the atoms' charges, and gives any maximum of the density on a bond between two like atoms of a non-metal or metalloid to those atoms.", "Electrons between the atoms, as in an electride, count as an atom's unless the density has a maximum there.", "The remaining notes are on the crystal's structure and ground state.", "r²SCAN puts the magnetic metals Cr, Fe and Co too low in energy beside many of their compounds, so one that has been made can seem unstable, most of all where that element is among its competing phases."], "structure": {"cell": {"a": 4.882, "b": 3.465, "c": 6.925, "beta": 109.67}, "sites": [["Ti", "2e", 0.204, 0.25, 0.4186], ["Ti", "2e", 0.7304, 0.25, 0.9354], ["Co", "2e", 0.1349, 0.25, 0.7918], ["P", "2e", 0.6337, 0.25, 0.29]], "relaxed_in": "r²SCAN", "starting_structure": "a calculated one from the Alexandria database"}, "values": {"mean_charges_e": {"Ti": 1.39, "Co": -1.25, "P": -1.54}, "mean_basin_volumes_Å3": {"Ti": 10.1, "Co": 16.1, "P": 18.8}}, "ground_state": {"method": "r²SCAN", "program": "our DFT code", "energy_above_hull_meV_per_atom": 109, "magnetic_order": "none"}, "run_times": {"this_property": ["Our DFT code, r²SCAN single point with Bader charges (8 atoms, 756 k-points): 9 s on 16 vCPUs (AMD EPYC)."]}}